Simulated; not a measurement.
{"material": "amorphous In₃₈Sn₃₆Zn₂₆ oxide", "family": "amorphous oxide semiconductors", "design": {"base": "Zn", "second": "In", "second_percent": 38, "third": "Sn", "third_percent": 36, "fourth": null, "fourth_percent": 0}, "nominal_atomic_percent": {"In": 14.9, "O": 60.78, "Sn": 14.12, "Zn": 10.2}, "method": "One cell of this glass, which learned potentials quenched from the melt and DFT then relaxed. One cell's values scatter about the glass's. Springs kept the hot anions from pairing. So fast a quench leaves more disorder than a real glass has, and the composition may really crystallise or unmix. VASP then calculated the cells in r²SCAN+rVV10 at one k-point, without spin. A cell counts as relaxed if no force is over 0.15 eV/Å. A learned potential proposes how the ions follow a strain or a field, and directions in which it slides are pinned. That can leave one cell's modulus a fifth too high. The moduli are Voigt's averages, an upper bound. Neighbours are counted within 1.32 times the cation's usual distance to its three nearest anions, and their means are over the cations. The mean bond length averages each kind of bond's median. The formation energy is from the elements' crystals and molecules, whose runs had their own cutoff and k-meshes, with no correction. The electrons' responses are plain r²SCAN's. The spectrum is of independent electrons on a finer mesh, with the empty bands raised by HSE06's shift. Tauc's line is fitted where α is 30,000 to 200,000 per cm, and no gap is given where it ends well below the cells' lowest transitions. The index is at 633 nm, from ε∞ in a finite field, with that spectrum's dispersion.", "check_against_measurements": {"summary": "Against measurements on dense films and bulk glasses of oxides and oxynitrides, this method's mean error, and its root-mean-square error in a change, were: density 1% low and 5% (45 cases); Young's modulus 18% low and 21% (29 cases); index 1% high and 3% (34 cases); dielectric constant κ 3% low and 37% (76 cases); Tauc gap 13% low and 23% (31 cases, and 1 with no value). Over amorphous materials of all sorts, they were 1% high and 2% for 50 bond lengths, and 1% high and 13% for 53 coordination numbers. No formation energy or thermal conductivity was compared.", "properties": {"density": {"bar": "met", "least_change_taken_as_resolved": "12%"}, "Young's modulus": {"bar": "missed, with an error in a change of 21% (23% among films), against a bar of 11% and 64% for predicting no change", "least_change_taken_as_resolved": "26%"}, "refractive index": {"bar": "missed, with an error in a change of 4.1% among films, against a bar of 3.5% and 19% for predicting no change", "least_change_taken_as_resolved": "7%"}, "dielectric constant κ": {"bar": "missed, with an error in a change of 37% (45% among films), against a bar of 15% and 90% for predicting no change", "least_change_taken_as_resolved": "57%"}, "mean bond length": {"bar": "missed, with an error in a change of 2.7% among films, against a bar of 2% and 22% for predicting no change", "least_change_taken_as_resolved": "4%"}, "mean coordination number": {"bar": "missed, with an error in a change of 13% (15% among films), against a bar of 10% and 69% for predicting no change", "least_change_taken_as_resolved": "17%"}}}, "atoms_in_the_cell": {"In": 16, "O": 62, "Sn": 14, "Zn": 10}, "density_g_per_cm3": 6.325, "youngs_modulus_gpa": 99.281, "mean_coordination": 5.225, "mean_bond_length_angstrom": 2.077, "formation_energy_ev_per_atom": -1.71, "bulk_modulus_gpa": 90.191, "shear_modulus_gpa": 37.706, "failures": [], "structure_from_the_learned_potential": {"cubic_cell_side_angstrom": 11.087, "positions_angstrom": {"In": [[10.124, 1.047, 10.11], [0.421, 6.207, 2.698], [5.602, 8.241, 8.953], [6.699, 2.926, 4.5], [0.953, 9.573, 9.284], [6.872, 8.47, 5.662], [8.544, 8.308, 2.637], [8.768, 9.894, 8.388], [2.548, 8.379, 6.647], [2.88, 3.471, 4.279], [5.405, 5.683, 3.427], [8.747, 0.968, 2.052], [3.252, 8.566, 2.937], [0.587, 3.169, 1.214], [3.429, 5.355, 0.876], [0.484, 9.33, 1.36]], "O": [[5.539, 0.505, 8.863], [4.369, 6.834, 2.041], [5.758, 6.801, 5.234], [2.664, 1.401, 4.299], [5.574, 1.614, 3.298], [9.851, 2.779, 8.792], [1.407, 4.376, 8.945], [8.564, 2.123, 3.777], [0.357, 10.743, 10.907], [1.967, 1.743, 1.449], [9.842, 2.573, 0.496], [1.714, 7.64, 1.943], [4.9, 4.292, 5.028], [2.613, 1.667, 8.94], [10.552, 8.492, 3.072], [7.997, 8.361, 0.586], [3.028, 6.386, 10.264], [6.857, 9.359, 7.572], [0.413, 2.709, 3.354], [5.122, 9.355, 2.331], [9.903, 8.997, 6.793], [10.649, 5.591, 6.686], [1.839, 5.25, 3.955], [6.716, 4.128, 2.679], [7.436, 3.667, 8.918], [4.146, 9.091, 7.832], [7.154, 1.739, 0.854], [10.609, 10.996, 8.427], [5.665, 6.851, 10.534], [6.944, 6.906, 2.527], [8.367, 4.056, 5.76], [4.666, 4.256, 8.187], [0.985, 7.696, 5.35], [1.845, 10.351, 7.359], [10.307, 5.581, 9.787], [9.946, 5.068, 3.792], [1.24, 5.067, 0.895], [10.453, 2.398, 6.333], [8.655, 7.744, 4.805], [3.964, 3.945, 2.431], [2.198, 10.321, 2.232], [3.442, 9.186, 4.877], [9.645, 6.397, 1.585], [4.681, 1.09, 0.506], [10.592, 0.1, 2.245], [7.865, 5.344, 10.936], [6.525, 2.283, 6.435], [0.322, 10.873, 4.898], [8.198, 0.643, 7.37], [0.051, 7.951, 10.815], [6.294, 10.382, 5.151], [2.87, 10.167, 10.101], [5.745, 9.482, 10.676], [5.085, 4.099, 0.044], [1.083, 7.644, 8.383], [4.27, 0.694, 6.665], [2.129, 3.677, 6.306], [7.814, 10.288, 2.646], [3.108, 6.347, 6.668], [6.172, 6.348, 8.015], [8.283, 11.047, 10.175], [8.887, 7.845, 8.946]], "Sn": [[6.25, 0.311, 6.908], [5.409, 2.693, 1.559], [4.907, 5.588, 6.631], [6.163, 5.025, 9.682], [3.533, 11.016, 8.412], [8.325, 2.676, 7.378], [1.163, 0.753, 3.151], [9.996, 3.23, 4.569], [2.898, 3.38, 8.102], [5.964, 8.043, 1.055], [6.35, 0.304, 10.692], [9.217, 7.04, 10.748], [10.65, 9.001, 4.998], [1.131, 6.218, 9.948]], "Zn": [[8.082, 5.278, 1.901], [11.048, 3.941, 7.69], [6.04, 10.804, 3.238], [1.408, 5.73, 5.794], [2.832, 0.329, 0.472], [3.532, 11.024, 5.103], [10.318, 7.246, 7.704], [9.082, 3.958, 10.201], [9.168, 5.925, 5.396], [0.256, 0.504, 6.73]]}}, "structure_relaxed_by_dft": {"cubic_cell_side_angstrom": 11.054, "positions_angstrom": {"In": [[10.111, 1.046, 10.09], [0.424, 6.209, 2.699], [5.588, 8.203, 8.92], [6.674, 2.92, 4.492], [0.943, 9.538, 9.25], [6.817, 8.466, 5.624], [8.513, 8.309, 2.628], [8.737, 9.862, 8.357], [2.529, 8.347, 6.627], [2.877, 3.453, 4.262], [5.396, 5.666, 3.412], [8.734, 0.997, 2.037], [3.252, 8.54, 2.929], [0.588, 3.187, 1.226], [3.423, 5.35, 0.851], [0.486, 9.3, 1.353]], "O": [[5.527, 0.514, 8.848], [4.361, 6.815, 2.024], [5.737, 6.779, 5.215], [2.662, 1.394, 4.29], [5.532, 1.625, 3.294], [9.836, 2.76, 8.786], [1.419, 4.355, 8.937], [8.538, 2.118, 3.779], [0.381, 10.724, 10.884], [1.953, 1.744, 1.444], [9.806, 2.563, 0.526], [1.727, 7.616, 1.913], [4.885, 4.269, 5.015], [2.605, 1.648, 8.947], [10.527, 8.438, 3.059], [7.978, 8.339, 0.579], [3.037, 6.39, 10.202], [6.826, 9.335, 7.538], [0.397, 2.697, 3.347], [5.123, 9.319, 2.336], [9.878, 8.964, 6.778], [10.605, 5.564, 6.652], [1.824, 5.221, 3.937], [6.704, 4.113, 2.669], [7.413, 3.625, 8.903], [4.138, 9.058, 7.795], [7.133, 1.76, 0.845], [10.577, 10.957, 8.408], [5.643, 6.814, 10.502], [6.938, 6.883, 2.524], [8.331, 4.061, 5.755], [4.654, 4.233, 8.168], [0.989, 7.667, 5.299], [1.84, 10.325, 7.327], [10.274, 5.554, 9.732], [9.897, 5.061, 3.765], [1.242, 5.074, 0.871], [10.41, 2.384, 6.326], [8.613, 7.746, 4.79], [3.946, 3.946, 2.418], [2.198, 10.288, 2.239], [3.452, 9.138, 4.872], [9.639, 6.366, 1.561], [4.659, 1.074, 0.516], [10.552, 0.077, 2.255], [7.834, 5.323, 10.91], [6.504, 2.291, 6.432], [0.317, 10.843, 4.881], [8.181, 0.636, 7.338], [0.044, 7.935, 10.763], [6.256, 10.384, 5.128], [2.861, 10.109, 10.067], [5.729, 9.447, 10.642], [5.053, 4.067, 0.025], [1.078, 7.612, 8.334], [4.248, 0.719, 6.657], [2.118, 3.641, 6.288], [7.792, 10.283, 2.621], [3.098, 6.318, 6.648], [6.178, 6.312, 7.983], [8.265, 11.019, 10.146], [8.829, 7.813, 8.913]], "Sn": [[6.224, 0.324, 6.896], [5.379, 2.688, 1.55], [4.895, 5.562, 6.612], [6.149, 4.995, 9.652], [3.524, 10.976, 8.39], [8.315, 2.663, 7.362], [1.159, 0.751, 3.144], [9.966, 3.236, 4.57], [2.892, 3.348, 8.082], [5.948, 8.009, 1.049], [6.334, 0.302, 10.674], [9.183, 7.007, 10.707], [10.618, 8.978, 4.98], [1.132, 6.206, 9.914]], "Zn": [[8.091, 5.25, 1.92], [11.012, 3.945, 7.695], [6.012, 10.798, 3.211], [1.398, 5.692, 5.783], [2.81, 0.316, 0.467], [3.547, 10.986, 5.085], [10.265, 7.206, 7.683], [9.047, 3.93, 10.193], [9.11, 5.924, 5.367], [0.261, 0.507, 6.714]]}}, "run_times": ["melt and quench on the learned potential PET-MAD-S 1.6 (with VASP's single points, to correct its pressure), 6 runs (97 to 102 atoms): 3,025 to 5,449 s each on 16 vCPUs (AMD EPYC, Intel Xeon).", "r²SCAN+rVV10 relaxation in VASP, 6 runs (97 to 102 atoms): 760 to 3,021 s each on 16 vCPUs (AMD EPYC, Intel Xeon).", "r²SCAN response to a field in VASP, 4 runs (97 to 102 atoms): 1,828 to 3,025 s each on 16 vCPUs (AMD EPYC, Intel Xeon).", "r²SCAN+rVV10 force constants in VASP, 4 runs (97 to 102 atoms): 1,389 to 4,260 s each on 16 vCPUs (AMD EPYC).", "r²SCAN+rVV10 elastic constants in VASP, 6 runs (97 to 102 atoms): 2,308 to 9,931 s each on 16 vCPUs (AMD EPYC, Intel Xeon).", "HSE06 levels in VASP, 4 runs (97 to 102 atoms): 258 to 363 s each on 16 vCPUs (AMD EPYC, Intel Xeon).", "r²SCAN optical spectrum in VASP, 4 runs (97 to 102 atoms): 1,246 to 2,821 s each on 16 vCPUs (AMD EPYC, Intel Xeon)."]}